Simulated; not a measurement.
{"formula": "Ti5Rh6Ga", "space_group": "Immm", "property": "magnetic ground state among collinear orders", "method": {"name": "r²SCAN", "program": "dft", "known_error": "On metals with no moment on V to Ni or in an f shell in our tests, it told rightly whether a magnet has a net moment or is an antiferromagnet in 4 of 7, gave moments to 7 of 18 that have no magnetic order, and made weak magnets' moments several times too large. Its competing phases and elements may have used any of our builds. Put on one zero, their energies agreed within 0.13 meV per atom in nine of ten, but about one magnetic run in fifty ended in another state."}, "notes": ["The moments are spins alone, and a site's is that within a sphere whose radius is about 0.4 of its atom's shortest bond.", "A label such as Ti1 counts that element's sites, in the structure's order.", "r²SCAN can give a metal moments that are too large, or that the real one lacks, and can choose the wrong order."], "caution": "Some of these results are doubtful; see the notes after them.", "values": {"magnetic_order": "antiferromagnetic", "kind_of_order_is_decided_in_this_method": false, "net_moment_μB_per_formula_unit": 0.0, "site_moments_μB": {"Ti1": [0.57, -0.57], "Ti3": [0.29, -0.29]}, "list_of_orders": [{"order": "the ground state's order (spins opposed in none of the Ti1–Ti1 pairs at 4.15 Å, all of the Ti3–Ti3 pairs at 4.65 Å and none of the Ti1–Ti1 pairs at 6.80 Å)", "energy_meV_per_magnetic_atom": -3.9}, {"order": "spins opposed in none of the Ti1–Ti1 pairs at 4.15 Å, half of the Ti3–Ti3 pairs at 4.65 Å and all of the Ti1–Ti1 pairs at 6.80 Å", "energy_meV_per_magnetic_atom": -0.2}, {"order": "parallel spins", "energy_meV_per_magnetic_atom": 0}]}, "structure": {"cell": {"a": 4.157, "b": 6.779, "c": 12.353}, "sites": [["Ti", "2a", 0, 0, 0], ["Ti", "4i", 0, 0, 0.3282], ["Ti", "4j", 0.5, 0, 0.1531], ["Rh", "4h", 0, 0.2292, 0.5], ["Rh", "8l", 0, 0.2628, 0.1684], ["Ga", "2d", 0.5, 0, 0.5]], "relaxed_in": "r²SCAN", "starting_structure": "a calculated one from the Alexandria database"}, "ground_state": {"method": "r²SCAN", "program": "dft", "energy_above_hull_meV_per_atom": 20}, "notes_on_the_results": {"notes": ["By their coarse meshes of k-points, the list's energies can be several meV off.", "The magnetic order is undecided, since the lowest states are too close to rank with confidence. One of them has a net moment of 1.5 μB per formula unit, and the values are for another. Spins are parallel out to 4.16 Å, and opposed in all of the Ti3–Ti3 pairs at 4.64 Å and in all of the Ti1–Ti3 pairs at 5.46 Å. The spins form alternating (010) layers, 3.4 Å apart.", "This is the lowest state found from 12 collinear starts. The list's distances and energies, per magnetic atom, are from rougher runs with fewer k-points, on the structure relaxed from parallel spins. With the two compared states relaxed and with the full k-points, this state lies 2.4 meV per magnetic atom below parallel spins. The list leaves out further states, from +3.3 up. The atoms that count as magnetic here are 3/5 of the Ti."]}}